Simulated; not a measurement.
{"formula": "LiTa3O8", "space_group": "C2/c", "property": "point defect", "of": {"defect": "Ti on Ta's site", "site": ["Ta", "8f", 0.2406, 0.0868, 0.7463]}, "method": {"name": "r²SCAN supercell at one k-point, searched from several starting structures in PBEsol, relaxed in VASP, given its energies by single points in our DFT code, corrected for its size, and set against HSE06's band edges, with VASP's changes of energy in a larger supercell of 192 atoms", "program": "VASP 6.6.1 for the supercells' structures, with our DFT code for their energies, our DFT code for the band edges and the permittivity, and pydefect 0.10.1 for the correction", "known_error": "Twenty-four acceptors' levels were 0.26 eV from measured ones on average, and mostly too deep; formation energies were 0.5 eV off for Schottky and Frenkel pairs, nearly all in halides, and a like calculation of neutral oxygen vacancies was 0.8 eV off; those tests had no larger supercell, with which 21 acceptors' error fell from 0.22 to 0.16 eV. All those tests but the oxygen vacancies' had VASP's energies for the supercells, and not our DFT code's. The cells weren't relaxed again in our DFT code, which would usually change the energies only slightly. A capture's relaxation and emission peak are more sensitive to that."}, "notes": ["The remaining notes are on the crystal's structure and ground state.", "In a wide-gap oxide of Ti, V, Nb, Ta, Mo or W, the gap in r²SCAN is typically 0 to 15% below the measured edge of absorption, by our tests."], "caution": "Some of these results are doubtful; see the notes after them.", "structure": {"cell": {"a": 9.429, "b": 11.565, "c": 5.045, "beta": 90.95}, "sites": [["Li", "4e", 0, 0.1571, 0.25], ["Ta", "4e", 0, 0.6692, 0.25], ["Ta", "8f", 0.2406, 0.0868, 0.7463], ["O", "8f", 0.1167, 0.197, 0.6048], ["O", "8f", 0.1166, 0.3219, 0.0754], ["O", "8f", 0.1325, 0.4365, 0.5817], ["O", "8f", 0.1461, 0.0491, 0.0639]], "relaxed_in": "r²SCAN", "starting_structure": "a calculated one from the Materials Project"}, "values": {"host_band_gap_eV": 4.94, "stable_charges": [3, 2, 1, -1, -2], "transition_levels": [{"charges": "+3/+2", "above_valence_band_eV": 0.76, "below_conduction_band_eV": 4.18}, {"charges": "+2/+1", "above_valence_band_eV": 0.85, "below_conduction_band_eV": 4.09}, {"charges": "+1/-1", "above_valence_band_eV": 1.2, "below_conduction_band_eV": 3.74}, {"charges": "-1/-2", "above_valence_band_eV": 4.74, "below_conduction_band_eV": 0.21}], "formation_energy_with_fermi_level_at_valence_band_top_eV": {"+3": -1.04, "+2": -0.29, "+1": 0.57, "0": 1.96, "-1": 2.96, "-2": 7.7}, "formation_energy_with_fermi_level_in_mid_gap_eV": 0.49, "growth_for_these_energies": {"favours_the_defect": "most", "chemical_potentials_from_elements_at_0_K_eV": {"Ti": -7.78, "Ta": -8.12}, "in_equilibrium_with": ["O₂ gas at 1000 K and 1 bar", "solid LiTaO₃ from the Materials Project", "solid TiO₂ from the Materials Project"]}, "unpaired_electrons": {"+3": 0, "+2": 1, "+1": 0, "-1": 0, "-2": 1}, "capture_of_a_carrier": {"charge_before": 0, "captures": "electron", "zero_phonon_line_eV": 3.94, "relaxation_energy_eV": 1.31, "mean_phonon_energy_meV": 61, "huang_rhys_factor": null, "classical_barrier_to_nonradiative_capture_eV": null, "emission_peak_if_radiative_eV": 2.63, "emission_width_at_300_K_eV": 0.73}}, "ground_state": {"method": "r²SCAN", "program": "our DFT code", "energy_above_hull_meV_per_atom": 0, "magnetic_order": "none"}, "notes_on_the_results": {"notes": ["Charges from +3 to −2 were calculated, in a supercell of 96 atoms whose images lie 10.1 Å apart. There, at one mean-value k-point, away from Γ, VASP relaxed 95 defect structures with PBEsol, and then, with r²SCAN, the best at each charge that the defect held. A relaxation stops, often at its first step in the second functional, once it is predicted to gain under 4 meV more in the first or 8 meV in the second, and that gain is counted. One that runs out of steps may have up to 50 meV left. The size correction (after Kumagai and Oba) uses a static permittivity of 24 to 30 by axis. Each of two sites of Ta had its own search through the charges. The numbers here are for the site Ta2, on which the defect costs least in r²SCAN, to within 0.05 eV, at a charge of +1.", "Aligned by the mean electrostatic potential, HSE06's valence-band top lies 0.70 eV below r²SCAN's, and its conduction-band bottom 0.33 eV above r²SCAN's, whose gap is 3.91 eV with the supercell's settings. These values leave out spin–orbit coupling, which narrows the ground state's gap by 0.03 eV. Unless it is said below, a deep level stays put while those edges move, so its depth changes by that edge's shift.", "The formation energies and levels are from single points in our DFT code with r²SCAN, at the same k-point, on the structures that VASP relaxed: the perfect cell's and the defect's at charges of +3, +2, +1, 0, −1 and −2. The elements' energies are our DFT code's too, as the chemical potentials are. The structures, the spins, the orbitals that decide which states count, the changes in the larger supercell and the relaxation that follows a capture are VASP's. So are r²SCAN's own gap and band edges above, and the energy by which the perfect crystal traps a carrier, which therefore compares only roughly with the energies here. Any other structure's energy is VASP's, plus the two codes' difference at the nearest of those charges.", "With r²SCAN, VASP also relaxed the states that are stable or nearly so in a larger supercell, of 192 atoms whose images lie 13.7 Å apart, and corrected them likewise. That changed their energies by +0.27 eV at +3, +0.12 eV at +2, +0.08 eV at +1, 0.00 eV at 0, +0.02 eV at −1 and +0.07 eV at −2. The results include those changes, while the structures, the relaxation that follows a capture and any other state's energy are the first cell's. Counting from the valence-band top, the first cell alone gave (+3/+1) at 0.90 eV; (+1/−1) at 1.22 eV; (−1/−2) at 4.69 eV. A still larger cell might move (+3/+2) by up to as much again, either way.", "The level (+1/−1) takes more than one electron at once (negative U), and there the charge 0 lies 0.19 eV higher.", "At a charge of −1, it has 5 O at 1.82 to 2.11 Å, where Ta had 5 O at 1.86 to 2.08 Å. At a charge of −2, with one unpaired electron and 52% of the atoms' spin on one Ti, it has 6 O at 1.89 to 2.29 Å, where Ta had 6 O at 1.86 to 2.27 Å. At a charge of +1, it has 5 O at 1.80 to 2.02 Å, where Ta had 5 O at 1.86 to 2.08 Å, and lies 0.3 Å off the site, and 2 O atoms have moved 0.6 to 0.7 Å off their sites, and two O have formed a bond of 1.50 Å. At a charge of +2, with one unpaired electron and 84% of the atoms' spin on two O, it has 5 O at 1.79 to 2.07 Å, where Ta had 5 O at 1.86 to 2.08 Å, and lies 0.5 Å off the site, and 2 O atoms have moved 0.7 to 0.8 Å off their sites, and two O have formed a bond of 1.35 Å. At a charge of +3, it has 5 O at 1.78 to 2.04 Å, where Ta had 5 O at 1.86 to 2.08 Å (of which 1 O is now 2.27 Å away), and lies 0.4 Å off the site, and one O atom has moved 1.7 Å off its site, and two O have formed a bond of 1.46 Å.", "At a charge of 0 the defect can capture an electron from the conduction-band bottom, which frees 3.94 eV. The atoms then move, by 3.0 amu^½ Å in mass-weighted distance, and give 1.31 eV to phonons, so the emission peaks at 2.63 eV. Of that relaxation, 0.33 eV is the correction for the cell's size, mostly for the ions' polarisation beyond it. The motion and its forces are only those within the cell. By the forces that set off that motion, the phonons' mean energy is 61 meV. That makes the band 0.66 eV wide at half its height in the cold, and 0.73 eV at 300 K. The classical barrier to capture and the Huang–Rhys factor are too sensitive to the small forces that were left on the initial structure to be given. Any error in HSE06's gap passes into these energies. This capture is at the level (0/−1), 1.00 eV above the valence-band top and 3.94 eV below the conduction-band bottom. That isn't among the levels above, since the state at a charge of 0 misses being stable by 0.19 eV where it comes nearest. In that state, with one unpaired electron and 66% of the atoms' spin on one O, it has 5 O at 1.82 to 1.99 Å, where Ta had 5 O at 1.86 to 2.08 Å. Stiff modes rule the phonons' mean energy, so a Huang–Rhys factor made from it would be a lower bound. This isn't the light of a transition within Ti's own d or f shells, which wasn't calculated. The electron is taken from its band's edge, though by this method it first traps itself in this crystal, by perhaps 0.16 eV, which would lower the zero-phonon line by as much. In our tests in GaN, this method's emission peaks were 0.15 to 0.9 eV too low.", "Where Ti has a partly filled d or f shell, its levels are less sure, since r²SCAN misplaces such a shell. That near the conduction-band bottom, and at so high a charge, (−1/−2) may not lie in the gap at all, given the error of the correction for the cell's size.", "The levels on the other site are only for information, and are from r²SCAN's energies in the first supercell, counted from HSE06's valence-band top. On Ta1 it costs 0.08 eV more in mid-gap, and has (+3/+2) at 0.49 eV; (+2/−1) at 1.09 eV; (−1/−2) at 4.53 eV.", "O₂ is taken as no richer than at 1000 K and 1 bar, and all else is at 0 K. With the Fermi level less than 0.35 eV above the valence-band top, or less than 1.98 eV below the conduction-band bottom, its energy is below zero, so it would form until it had pushed the Fermi level back.", "The level (−1/−2) lies inside r²SCAN's own conduction band, and would leave the gap if it moved with that edge to HSE06's. By this method, the last hole at a charge of +3 and +2 is bound hardly more deeply, if at all, than one that traps itself in the perfect crystal, which gains 0.77 eV with its self-interaction avoided. So it may belong or pass to the host, and those charges may not be stable. By this method, the last electron at a charge of −2 is bound hardly more deeply, if at all, than one that traps itself in the perfect crystal, which gains perhaps 0.16 eV with its self-interaction avoided. So it may belong or pass to the host, and that charge may not be stable. The charge +2 is stable by only 0.05 eV, which is within this method's error, so it may not be stable at all. This Ti has no valence electron left to give once the defect's charge is −1, so at +1 and +3 the further holes are on the host's atoms. Only the nearest neighbours are listed, so longer bonds may be left out. An element's sites are numbered in the order in which the structure lists them. In such a compound of Ta, HSE06's gap may be too wide as well as too narrow, and the levels' depths err with it. The edges' error also passes into the formation energies of charged states, and of those with a shallow or localised carrier."]}, "run_times": {"this_property": ["Our DFT code, r²SCAN single point, 8 runs: from 7 s (24 atoms, 36 k-points) to 3.4 min (96 atoms, 1 k-point, spin-polarised, charged cell) on 4 vCPUs, summing to 13 min.", "Our DFT code, HSE06 single point with band energies (24 atoms, 24 k-points, bands at 6 k-points): 64 s on 16 vCPUs (AMD EPYC).", "Our DFT code, r²SCAN single point with band energies (24 atoms, 90 k-points, bands at 4 k-points): 7 s on 16 vCPUs (AMD EPYC).", "Our DFT code, r²SCAN DFPT Γ-point phonons, permittivity and Born charges with their ground state (24 atoms, 36 k-points, further k-points of its own for the field's response): 52 s on 16 vCPUs (AMD EPYC).", "pydefect, finite-size charge corrections, 113 runs: 2 to 5 s each on 4 vCPUs, summing to 4.6 min.", "Its runs, timed or not, include those on the perfect crystal, and any on an element, but not those behind its hull of competing phases."]}}